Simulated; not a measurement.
{"formula": "Ag2CdGeS4", "space_group": "Pmn2_1", "property": "spin–orbit splittings at the band edges", "method": {"name": "r²SCAN with spin–orbit coupling", "program": "dft", "known_error": "In our tests on 11 semiconductors with no atom heavier than tellurium, r²SCAN's split-off energies were typically 5% under the measured ones (in Carrier and Wei, arXiv:cond-mat/0403409), while its gaps are usually too narrow, and its spin splittings have had only one test against measurement (Sakano et al., arXiv:1205.3005)."}, "notes": ["The bands, and so the gap, were made self-consistent with spin–orbit coupling, with no atom moved.", "The remaining notes are on the crystal's structure and ground state.", "r²SCAN puts Cu's and Ag's filled d levels too high, so such a compound's gap is typically 0.6 to 1.1 eV too narrow, and can close."], "structure": {"cell": {"a": 7.785, "b": 7.102, "c": 6.654}, "sites": [["Ag", "4b", 0.2411, 0.1729, 0], ["Cd", "2a", 0, 0.3583, 0.4805], ["Ge", "2a", 0, 0.6739, 0.9847], ["S", "2a", 0, 0.3818, 0.8652], ["S", "2a", 0, 0.6802, 0.3191], ["S", "4b", 0.2318, 0.8313, 0.8779]], "relaxed_in": "r²SCAN", "starting_structure": "a calculated one from the Materials Project"}, "values": {"r²SCAN_gap_without_the_coupling_eV": 1.08, "r²SCAN_gap_with_the_coupling_eV": 1.07, "valence_top_at": "Γ", "conduction_bottom_at": "Γ", "valence_spin_splitting_meV": 1, "valence_spin_splitting_coefficient_α_eV_Å": 0.05, "conduction_spin_splitting_meV": 0, "conduction_spin_splitting_coefficient_α_eV_Å": 0.06}, "measured": ["Measured on Ag2CdGeS4 (orthorhombic): band gap 2.32 eV.", "Measured on CdAg2GeS4 (Pna21): band gap 2.32 eV (UV/vis/NIR diffuse reflectance)."], "ground_state": {"method": "r²SCAN", "program": "dft", "energy_above_hull_meV_per_atom": 0, "magnetic_order": "none"}, "notes_on_the_results": {"notes": ["Without the coupling, neither edge is a threefold level that lies clear of the other bands, so no split-off energy is given.", "Spins at the valence edge: the band's two branches lie within 1 meV of each other. Near Γ they part by 2αk, with a linear coefficient α of 0.05 eV Å across [0 0 1] and next to nothing along it. The spins circle round the point at right angles to k, in Rashba's pattern. Their component along any one axis makes up at most 75% of their squared length, with each direction of k weighted by its splitting squared.", "Spins at the conduction edge: the band's two branches lie within 1 meV of each other. Near Γ they part by 2αk, with a linear coefficient α of 0.06 eV Å along [1 0 0] and next to nothing across it. The spins keep mostly to one axis, along [0 1 0]. Their component along it makes up 96% of their squared length, with each direction of k weighted by its splitting squared."]}, "run_times": {"this_property": ["r²SCAN+SOC single point with band energies (16 atoms, 36 k-points, with a search for the band edges): 10 min on 16 vCPUs (Intel Xeon)."]}}